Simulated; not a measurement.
{"formula": "Ba4In6O13", "space_group": "Iba2", "property": "core-level binding energy in X-ray photoemission", "of": {"line": "Ba 3d5/2"}, "method": {"name": "HSE06 without the valence electrons' spin–orbit coupling, with a core electron taken out of one atom in a supercell of 92 atoms, and the valence electrons relaxed (ΔSCF)", "program": "dft", "known_error": "In our tests without moments, this calculation in HSE06 put 15 measured lines of elements past Ti too low by 0.4 to 2.8 eV, and in our runs it put the 3d lines of Ba and Cs about 5 eV below estimates that add r²SCAN's shift to the metal's measured line, so only differences between one element's crystals should be set against measurements."}, "notes": ["The hole leaves the supercell charged. The DFT code adds 0.42 eV for its periodic images, with the electrons' permittivity of 4.3 to 4.5 that it gives in r²SCAN.", "Counted from the valence band's top, an energy tells as much of that top as of the atom's charge, and a spectrum that is counted from the Fermi level would lie higher.", "The sites of Ba are numbered as the structure lists them, and a value without a site is the mean over its atoms.", "The energies are the calculation's own, with no measured line to set their scale. In the supercell, the DFT code's search for a lower state of the electrons was off. Satellites, vibrations and surfaces are left out.", "The remaining notes are on the crystal's structure and ground state.", "The gap of an oxide of Zn, Cd, In or tetravalent Sn in r²SCAN is often half the real one."], "values": {"binding_energy_from_the_valence_band_top_eV": 774.05, "binding_energy_from_the_valence_band_top_by_site_eV": {"Ba1": 773.86, "Ba2": 774.24}, "counted_from": "the valence band's top"}, "structure": {"cell": {"a": 11.88, "b": 21.009, "c": 5.822}, "sites": [["Ba", "8c", 0.1234, 0.3362, 0], ["Ba", "8c", 0.1313, 0.1559, 0.007], ["In", "8c", 0.1061, 0.4523, 0.5023], ["In", "8c", 0.124, 0.2471, 0.5014], ["In", "8c", 0.1284, 0.0368, 0.5635], ["O", "4a", 0, 0, 0.2895], ["O", "8c", 0.0035, 0.2404, 0.7581], ["O", "8c", 0.0774, 0.4545, 0.8696], ["O", "8c", 0.117, 0.3547, 0.4813], ["O", "8c", 0.1322, 0.1319, 0.4981], ["O", "8c", 0.2195, 0.0351, 0.8968], ["O", "8c", 0.2492, 0.2472, 0.2497]], "relaxed_in": "r²SCAN", "starting_structure": "a calculated one from the Materials Project"}, "ground_state": {"method": "r²SCAN", "program": "dft", "energy_above_hull_meV_per_atom": 32, "magnetic_order": "none"}, "notes_on_the_results": {"notes": ["The same calculation in plain r²SCAN gives a mean of 777.51 eV. Part of that difference is the core's own, and alike in all of the element's crystals."]}, "run_times": {"this_property": ["HSE06 single point (46 atoms, 12 k-points): 2.1 min on 16 vCPUs (AMD EPYC).", "r²SCAN DFPT permittivity and Born charges with their ground state (46 atoms, 48 k-points, 192-point k-mesh for the density and further k-points of its own for the field's response): 11 min on 16 vCPUs (AMD EPYC).", "pydefect, image-charge correction: 2 s on 4 vCPUs (AMD EPYC).", "HSE06 ΔSCF core-level binding energy from a ground state and a spin-polarised core-hole run, 2 runs (92 atoms, 6 k-points): 36 to 41 min each on 32 vCPUs (AMD EPYC).", "r²SCAN single point (46 atoms, 12 k-points): 30 s on 4 vCPUs (AMD EPYC).", "r²SCAN ΔSCF core-level binding energy from a ground state and a spin-polarised core-hole run, 2 runs (92 atoms, 6 k-points): 2.5 to 2.7 min each on 16 vCPUs (AMD EPYC).", "Together these used 46 vCPU-hours."]}}